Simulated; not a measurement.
{"formula": "Cs2TlAgBr6", "space_group": "Fm-3m", "property": "cell", "units": {"volume": "Å³ per atom", "a": "Å"}, "notes": ["A calculated cell leaves out zero-point and thermal expansion, unless its method names them.", "The starting structure is a calculated one from the Materials Project, with 10 atoms in the primitive cell.", "A method without structure_from relaxed the crystal itself. Its time sums all of its runs on this crystal, with any search of magnetic orders. A method with structure_from starts from that ground state, whose runs its time leaves out, and so does one with relaxed_again_from, which then relaxes the crystal by its own method. Runs on elements and free atoms, which many crystals share, are mostly left out too. Machines differ, so like runs' times can differ severalfold. K-points are counted before symmetry."], "calculated": {"the local density approximation": [{"method": "LDA", "program": "our DFT code", "values": {"volume": 31.67, "a": 10.82}, "vCPU_hours": 0.069, "longest_run": "Our DFT code, LDA single point with band energies (10 atoms, 5×5×5 k-mesh, bands at 109 k-points): 13 s on 4 vCPUs (AMD EPYC)"}], "GGAs": [{"method": "AM05", "program": "VASP 6.6.1", "values": {"volume": 34.4, "a": 11.123}}, {"method": "BLYP", "program": "our DFT code", "values": {"volume": 39.18, "a": 11.615}, "vCPU_hours": 0.11, "longest_run": "Our DFT code, BLYP single point with band energies (10 atoms, 5×5×5 k-mesh, bands at 84 k-points): 12 s on 4 vCPUs (AMD EPYC)"}, {"method": "PBE", "program": "VASP 6.6.1", "values": {"volume": 36.07, "a": 11.3}}, {"method": "PBE", "program": "our DFT code", "values": {"volume": 36.14, "a": 11.307}, "vCPU_hours": 0.097, "longest_run": "Our DFT code, PBE single point with band energies (10 atoms, 5×5×5 k-mesh, bands at 97 k-points): 12 s on 4 vCPUs (AMD EPYC)"}, {"method": "PBEsol", "program": "our DFT code", "values": {"volume": 33.32, "a": 11.005}, "vCPU_hours": 0.063, "longest_run": "Our DFT code, PBEsol single point with band energies (10 atoms, 5×5×5 k-mesh, bands at 97 k-points): 12 s on 4 vCPUs (AMD EPYC)"}, {"method": "PBEsol", "program": "VASP 6.6.1", "values": {"volume": 33.34, "a": 11.007}}, {"method": "revPBE", "program": "our DFT code", "values": {"volume": 38.47, "a": 11.545}, "vCPU_hours": 0.098, "longest_run": "Our DFT code, revPBE relaxation (10 atoms, 6×6×6 k-mesh, 4 steps): 9 s on 4 vCPUs (AMD EPYC)"}, {"method": "RPBE", "program": "our DFT code", "values": {"volume": 39.28, "a": 11.625}, "vCPU_hours": 0.084, "longest_run": "Our DFT code, RPBE single point with band energies (10 atoms, 5×5×5 k-mesh, bands at 84 k-points): 12 s on 4 vCPUs (AMD EPYC)"}], "GGAs with dispersion forces": [{"method": "BEEF-vdW", "program": "VASP 6.6.1", "values": {"volume": 37.71, "a": 11.468}}, {"method": "optB86b-vdW", "program": "VASP 6.6.1", "values": {"volume": 34.2, "a": 11.101}}, {"method": "optB88-vdW", "program": "VASP 6.6.1", "values": {"volume": 34.8, "a": 11.166}}, {"method": "PBE+D3", "program": "our DFT code", "values": {"volume": 34.52, "a": 11.135}, "vCPU_hours": 0.068, "longest_run": "Our DFT code, PBE+D3 single point with band energies (10 atoms, 5×5×5 k-mesh, bands at 97 k-points): 12 s on 4 vCPUs (AMD EPYC)"}, {"method": "rev-vdW-DF2", "program": "VASP 6.6.1", "values": {"volume": 34.39, "a": 11.121}}, {"method": "revPBE+D3", "program": "our DFT code", "values": {"volume": 35.09, "a": 11.196}, "vCPU_hours": 0.1, "longest_run": "Our DFT code, revPBE+D3 single point with band energies (10 atoms, 5×5×5 k-mesh, bands at 97 k-points): 13 s on 4 vCPUs (AMD EPYC)"}, {"method": "rVV10", "program": "VASP 6.6.1", "values": {"volume": 35.29, "a": 11.217}}, {"method": "vdW-DF-cx", "program": "VASP 6.6.1", "values": {"volume": 33.79, "a": 11.057}}, {"method": "vdW-DF2", "program": "VASP 6.6.1", "values": {"volume": 38.57, "a": 11.555}}, {"method": "vdW-DF3-opt2", "program": "VASP 6.6.1", "values": {"volume": 34.0, "a": 11.079}}], "meta-GGAs": [{"method": "LAK", "program": "VASP 6.6.1", "values": {"volume": 36.01, "a": 11.293}}, {"method": "MS2", "program": "VASP 6.6.1", "values": {"volume": 34.38, "a": 11.121}}, {"method": "revTPSS", "program": "VASP 6.6.1", "values": {"volume": 34.73, "a": 11.158}}, {"method": "r²SCAN", "program": "our DFT code", "values": {"volume": 34.7, "a": 11.155}, "vCPU_hours": 0.1, "longest_run": "Our DFT code, r²SCAN single point with band energies (10 atoms, 5×5×5 k-mesh, bands at 47 k-points): 9 s on 4 vCPUs (AMD EPYC)"}, {"method": "r²SCAN", "program": "VASP 6.6.1", "values": {"volume": 34.73, "a": 11.158}}, {"method": "r²SCAN", "program": "ABINIT 10.8.3", "values": {"volume": 34.7, "a": 11.155}}, {"method": "r²SCAN+D3", "program": "our DFT code", "values": {"volume": 34.01, "a": 11.081}, "vCPU_hours": 0.1, "longest_run": "Our DFT code, r²SCAN+D3 single point with band energies (10 atoms, 5×5×5 k-mesh, bands at 47 k-points): 9 s on 4 vCPUs (AMD EPYC)"}, {"method": "r²SCAN+D4", "program": "our DFT code", "values": {"volume": 34.24, "a": 11.106}, "vCPU_hours": 0.11, "longest_run": "Our DFT code, r²SCAN+D4 single point with band energies (10 atoms, 5×5×5 k-mesh, bands at 47 k-points): 10 s on 4 vCPUs (AMD EPYC)"}, {"method": "r²SCAN+rVV10", "program": "our DFT code", "values": {"volume": 33.69, "a": 11.046}, "vCPU_hours": 0.17, "longest_run": "Our DFT code, r²SCAN+rVV10 single point with band energies (10 atoms, 5×5×5 k-mesh, bands at 97 k-points): 12 s on 16 vCPUs (Intel Xeon)"}, {"method": "r²SCAN-L", "program": "VASP 6.6.1", "values": {"volume": 34.85, "a": 11.17}}, {"method": "SCAN", "program": "VASP 6.6.1", "values": {"volume": 34.31, "a": 11.113}}], "hybrid functionals": [{"method": "B3LYP", "program": "our DFT code", "values": {"volume": 37.78, "a": 11.476}, "vCPU_hours": 2.9, "longest_run": "Our DFT code, B3LYP single point (10 atoms, 4×4×4 k-mesh, spin-polarised): 1.9 min on 16 vCPUs (AMD EPYC)"}, {"method": "HSE06", "program": "our DFT code", "values": {"volume": 35.39, "a": 11.228}, "vCPU_hours": 3.1, "longest_run": "Our DFT code, HSE06 single point (10 atoms, 4×4×4 k-mesh, spin-polarised): 2.2 min on 16 vCPUs (Intel Xeon)"}, {"method": "HSE06", "program": "VASP 6.6.1", "values": {"volume": 34.96, "a": 11.183}}, {"method": "HSE06+D3", "program": "our DFT code", "values": {"volume": 33.3, "a": 11.003}, "vCPU_hours": 1.9, "longest_run": "Our DFT code, HSE06+D3 single point (10 atoms, 4×4×4 k-mesh, spin-polarised): 2.7 min on 16 vCPUs (Intel Xeon)"}, {"method": "HSEsol", "program": "our DFT code", "values": {"volume": 33.4, "a": 11.014}, "vCPU_hours": 1.9, "longest_run": "Our DFT code, HSEsol relaxation (10 atoms, 4×4×4 k-mesh, 4 steps): 2.8 min on 16 vCPUs (Intel Xeon)"}, {"method": "PBE0", "program": "our DFT code", "values": {"volume": 35.3, "a": 11.218}, "vCPU_hours": 2.1, "longest_run": "Our DFT code, PBE0 single point (10 atoms, 4×4×4 k-mesh, spin-polarised): 1.9 min on 16 vCPUs (AMD EPYC)"}, {"method": "r²SCAN0", "program": "our DFT code", "values": {"volume": 34.39, "a": 11.121}, "vCPU_hours": 1.9, "longest_run": "Our DFT code, r²SCAN0 single point (10 atoms, 4×4×4 k-mesh, spin-polarised): 1.9 min on 16 vCPUs (Intel Xeon)"}, {"method": "r²SCANh", "program": "our DFT code", "values": {"volume": 34.49, "a": 11.133}, "vCPU_hours": 2.4, "longest_run": "Our DFT code, r²SCANh relaxation (10 atoms, 4×4×4 k-mesh, 3 steps): 3.9 min on 16 vCPUs (AMD EPYC)"}]}, "without_a_value": [{"methods": ["OFR2 in VASP"], "why": "Our set-up doesn't run it."}]}